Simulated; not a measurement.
{"formula": "Sc3Ga5O12", "space_group": "Ia-3d", "property": "point defect", "of": {"defect": "Sm on Sc's site"}, "method": {"name": "HSE06 supercell at one k-point, with the atoms held where r²SCAN left them after a search in PBEsol, and corrected for its size, with the 4f electrons of Sm held in the core, as many as Sm³⁺ has", "program": "VASP 6.6.1, with our DFT code for the band gap and the permittivities, and pydefect 0.10.1 for the correction", "known_error": "This sort of defect wasn't checked systematically, but donors' levels deeper than 0.1 eV were 0.3 eV from measured ones on average, and anion vacancies' 0.5 eV; any level at which the 4f shell of Sm gains or loses an electron is missing, and so is any charge that needs one."}, "notes": ["An electron that might trap itself beside it wasn't sought.", "The remaining notes are on the crystal's structure and ground state.", "The gap in r²SCAN is typically 20 to 30% too narrow, by our tests."], "caution": "Some of these results are doubtful; see the notes after them.", "values": {"stable_charges": null, "transition_levels": null}, "structure": {"cell": {"a": 11.95}, "sites": [["Sc", "24c", 0.125, 0, 0.25], ["Ga", "16a", 0, 0, 0], ["Ga", "24d", 0.375, 0, 0.25], ["O", "96h", 0.0242, 0.0596, 0.6519]], "relaxed_in": "r²SCAN", "starting_structure": "a calculated one from the Alexandria database"}, "ground_state": {"method": "r²SCAN", "program": "our DFT code", "energy_above_hull_meV_per_atom": 51, "magnetic_order": "none"}, "notes_on_the_results": {"notes": ["Charges from +2 to −2 were calculated, in a supercell of 80 atoms whose images lie 10.3 Å apart. There, at one mean-value k-point, away from Γ, VASP relaxed 17 defect structures with PBEsol, and then, with r²SCAN, the best at each charge that the defect held. A relaxation stops, often at its first step in the second functional, once it is predicted to gain under 4 meV more in the first or 8 meV in the second, and that gain is counted. One that runs out of steps may have up to 50 meV left. The size correction (after Kumagai and Oba) uses a static permittivity of 21.", "VASP then ran HSE06 on two of the defect's structures and on the perfect cell, with the atoms held. Those are the states that were stable in r²SCAN or might become so, and the hybrid hasn't tested any other charge. The valence-band top is the perfect cell's highest level, moved by r²SCAN's step from its k-point to the true top, and the gap of 5.4 eV is HSE06's by our DFT code.", "Its levels in HSE06 aren't settled, since the study in r²SCAN, with self-interaction taken out, traps a hole on it, and the hybrid binds it less than that study does, and by under 0.6 eV if at all, on a structure from that study.", "Counting from the valence-band top, the study from r²SCAN's energies, in the same gap, has (+1/0) at 0.38 eV. That study's energy at a charge of +1 isn't plain r²SCAN's, whose self-interaction tends to spread a carrier. The trapped hole's energy is taken from its orbital, as calculated in the same structure without that carrier. Not all of that study's levels are settled.", "These further numbers aren't settled. By HSE06's own states, at +1 and 0, (+1/0) lies 0.09 eV above the valence-band top."]}, "run_times": {"this_property": ["Our DFT code, r²SCAN single point (80 atoms, 3×3×3 k-mesh): 19 s on 4 vCPUs (Intel Xeon 6975P-C).", "Our DFT code, HSE06 single point (80 atoms, 2×2×2 k-mesh): 4.2 min on 16 vCPUs (Intel Xeon).", "Our DFT code, r²SCAN single point with band energies (80 atoms, 3×3×3 k-mesh, bands at 4 k-points): 25 s on 4 vCPUs (Intel Xeon 6975P-C).", "Our DFT code, r²SCAN DFPT Γ-point phonons, permittivity and Born charges with their ground state (80 atoms, 3×3×3 k-mesh, further k-points of its own for the field's response): 11 s on one H100 GPU.", "pydefect, finite-size charge corrections, 18 runs: 2 to 3 s each on 4 vCPUs, summing to 42 s.", "Its runs, timed or not, include those on the perfect crystal, and the semilocal search for the defect's structures."]}}